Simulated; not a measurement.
{"formula": "RhIn6Sb2", "space_group": "P-62m", "property": "Bader charges", "method": {"name": "r²SCAN+rVV10, with Bader's analysis of the density", "program": "our DFT code", "known_error": "In our tests on over 100 crystals, our DFT code's and VASP's mean charges of an element differed by 0.01 e in the median, and by about 0.3 e at most, in perchlorates, where our DFT code's match a calculation with all the electrons."}, "notes": ["A Bader charge is not an oxidation state: in a salt it's usually smaller, and in an alloy it also counts how the atoms share the space.", "Our own script averages the atoms' charges, and gives any maximum of the density on a bond between two like atoms of a non-metal or metalloid to those atoms.", "Electrons between the atoms, as in an electride, count as an atom's unless the density has a maximum there.", "The values leave out spin–orbit coupling."], "structure": {"cell": {"a": 7.744, "c": 4.225}, "sites": [["Rh", "1a", 0, 0, 0], ["In", "3f", 0.3658, 0, 0], ["In", "3g", 0.7631, 0, 0.5], ["Sb", "2d", "1/3", "2/3", 0.5]], "relaxed_in": "r²SCAN+rVV10", "starting_structure": "a calculated one from the Alexandria database"}, "values": {"mean_charges_e": {"Rh": -1.0, "In": 0.36, "Sb": -0.59}, "mean_basin_volumes_Å3": {"Rh": 21.3, "In": 22.6, "Sb": 31.2}}, "ground_state": {"method": "r²SCAN+rVV10", "program": "our DFT code", "energy_above_hull_meV_per_atom": 121, "magnetic_order": "none"}, "run_times": {"this_property": ["Our DFT code, r²SCAN+rVV10 single point with Bader charges (9 atoms, 588 k-points): 54 s on 4 vCPUs (Intel Xeon)."]}}